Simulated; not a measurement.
{"formula": "Na5Nd4Si4O16F", "space_group": "I-4", "property": "point defect", "of": {"defect": "Mg on Nd's site"}, "method": {"name": "HSE06 supercell at one k-point, with the atoms held where r²SCAN left them after a search in PBEsol, and corrected for its size", "program": "VASP 6.6.1, with our DFT code for the band gap and the permittivities, and pydefect 0.10.1 for the correction", "known_error": "Only two deep acceptors' levels were checked, which were 0.06 and 0.13 eV deeper than measured; it binds localised holes less deeply than our study in r²SCAN, by up to 2 eV in the widest gaps."}, "notes": ["Charges from +1 to −1 were calculated, in a supercell of 90 atoms whose images lie 11.8 Å apart. There, at one mean-value k-point, away from Γ, VASP relaxed ten defect structures with PBEsol, and then, with r²SCAN, the best at each charge that the defect held. A relaxation stops, often at its first step in the second functional, once it is predicted to gain under 4 meV more in the first or 8 meV in the second, and that gain is counted. One that runs out of steps may have up to 50 meV left. The size correction (after Kumagai and Oba) uses a static permittivity of 10.3 to 16.3 by axis.", "Only the nearest neighbours are listed, so longer bonds may be left out.", "The remaining notes are on the crystal's structure and ground state.", "Nd is calculated as trivalent, with its 4f electrons held in the core, so their moment and levels are left out. Its PAW file is pslibrary's, regenerated with an added f projector that was set by agreement with VASP.", "The gap in r²SCAN is usually too narrow, but the 4f levels that are left out, above all Pr's and Tb's, can really lie inside a wide gap, and make the real one narrower still."], "caution": "Some of these results are doubtful; see the notes after them.", "values": {"host_band_gap_eV": 6.32, "stable_charges": [0, -1], "further_charges_may_be_stable": true, "transition_levels": [{"charges": "0/-1", "above_valence_band_eV": 1.03, "below_conduction_band_eV": 5.29}]}, "structure": {"cell": {"a": 11.922, "c": 5.483}, "sites": [["Na", "2a", 0, 0, 0], ["Na", "8g", 0.0887, 0.3944, 0.4849], ["Nd", "8g", 0.1171, 0.8159, 0.4788], ["Si", "8g", 0.1016, 0.2476, 0.9905], ["O", "8g", 0.0362, 0.2155, 0.7396], ["O", "8g", 0.0464, 0.184, 0.2231], ["O", "8g", 0.106, 0.3835, 0.0293], ["O", "8g", 0.2021, 0.7697, 0.0532], ["F", "2b", 0, 0, 0.5]], "relaxed_in": "r²SCAN", "starting_structure": "a calculated one from the Materials Project"}, "ground_state": {"method": "r²SCAN", "program": "our DFT code", "energy_above_hull_meV_per_atom": 0, "magnetic_order_without_4f_moments": "none"}, "notes_on_the_results": {"notes": ["VASP then ran HSE06 on two of the defect's structures and on the perfect cell, with the atoms held. Those are the states that were stable in r²SCAN or might become so, and the hybrid hasn't tested any other charge. The valence-band top is the perfect cell's highest level, moved by r²SCAN's step from its k-point to the true top, and the gap of 6.3 eV is HSE06's by our DFT code. The 4f electrons of Nd are held in the core, so any band edge, level or trapping that they would bring is left out.", "As the Fermi level rises through the gap, the defect's charge goes from 0 to −1. (0/−1) lies 1.03 eV above the valence-band top and 5.29 eV below the conduction-band bottom. No positive state was found to be stable in the gap (but no starting structure put a second hole into the first one's distortion).", "Counting from the valence-band top, the study from r²SCAN's energies, in the same gap, has (0/−1) at 1.91 eV. That study's energy at a charge of 0 isn't plain r²SCAN's, whose self-interaction tends to spread a carrier. The trapped hole's energy is taken from its orbital, as calculated in the same structure without that carrier.", "At a charge of −1, it has 5 O at 2.08 to 2.39 Å and 1 F at 2.44 Å, where Nd had 7 O at 2.35 to 2.60 Å and 1 F at 2.60 Å (of which 2 O are now 3.07 to 3.27 Å away), and lies 0.3 Å off the site. At a charge of 0, with one unpaired electron and 93% of the atoms' spin on two O, it has 5 O at 2.06 to 2.20 Å and 1 F at 2.18 Å, where Nd had 7 O at 2.35 to 2.60 Å and 1 F at 2.60 Å (of which 2 O are now 3.28 to 3.37 Å away), and lies 0.5 Å off the site, and one O atom has moved 0.9 Å towards the defect's site.", "With self-interaction taken out, the study in r²SCAN traps a hole 1.91 eV from the valence-band top, at a charge of 0. Methods can differ by half an eV or more on such a carrier, even on one structure.", "At a charge of +1 at least one starting structure didn't settle, or rearranged the whole cell, and is left out. At a charge of +1, r²SCAN's own state would be stable. It is left out, since this method can't put a further hole's energy on the same footing as the trapped first one's, so the defect may well turn positive.", "HSE06 often makes so wide a gap too narrow, by a few tenths of an eV or, in the widest, by over 2 eV, so levels may lie further from one edge or both than is given, and one just inside the true gap may be missed."]}, "run_times": {"this_property": ["Our DFT code, r²SCAN single point (30 atoms, 24 k-points): 17 s on 4 vCPUs (AMD EPYC).", "Our DFT code, HSE06 single point with band energies (30 atoms, 24 k-points, bands at 1 k-point): 2.0 min on 16 vCPUs (AMD EPYC).", "Our DFT code, r²SCAN single point with band energies (30 atoms, 81 k-points, bands at 4 k-points): 13 s on 16 vCPUs (AMD EPYC).", "Our DFT code, r²SCAN DFPT Γ-point phonons, permittivity and Born charges with their ground state (30 atoms, 24 k-points): 16 min on 16 vCPUs (AMD EPYC).", "pydefect, finite-size charge corrections, 22 runs: 2 to 3 s each on 4 vCPUs (AMD EPYC), summing to 48 s.", "Its runs, timed or not, include those on the perfect crystal, and the semilocal search for the defect's structures."]}}